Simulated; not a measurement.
{"formula": "AgF2", "space_group": "I4/mcm", "property": "spin–orbit splittings at the band edges", "method": {"name": "r²SCAN with spin–orbit coupling", "program": "dft", "known_error": "In our tests on 11 semiconductors with no atom heavier than tellurium, r²SCAN's split-off energies were typically 5% under the measured ones (in Carrier and Wei, arXiv:cond-mat/0403409), while its gaps are usually too narrow, and its spin splittings have had only one test against measurement (Sakano et al., arXiv:1205.3005)."}, "notes": ["The bands, and so the gap, were made self-consistent with spin–orbit coupling, with no atom moved.", "The crystal has an inversion, which with time reversal keeps every level twofold, so no band's spins are split."], "caution": "The crystal's structure or ground state is in some doubt; see the notes after the results.", "values": {"r²SCAN_gap_without_the_coupling_eV": 0.18, "r²SCAN_gap_with_the_coupling_eV": 0.16, "valence_top_at": "Γ", "conduction_bottom_at": "Γ", "valence_spin_splitting_meV": 0, "valence_spin_splitting_coefficient_α_eV_Å": 0, "conduction_spin_splitting_meV": 0, "conduction_spin_splitting_coefficient_α_eV_Å": 0}, "measured": ["Measured on AgF2 (alpha-AgF2, Pbca): band gap 2.2 eV (ceramic, spectroscopic ellipsometry)."], "structure": {"cell": {"a": 5.533, "c": 10.828}, "sites": [["Ag", "4a", 0, 0, 0.25], ["Ag", "4d", 0, 0.5, 0], ["F", "16l", 0.1808, 0.6808, 0.1269]], "relaxed_in": "r²SCAN", "starting_structure": "a calculated one from the Alexandria database"}, "ground_state": {"method": "r²SCAN", "program": "dft", "energy_above_hull_meV_per_atom": 23, "magnetic_order": "none"}, "notes_on_the_results": {"notes": ["Without the coupling, neither edge is a threefold level that lies clear of the other bands, so no split-off energy is given.", "The remaining notes are on the crystal's structure and ground state.", "The crystal lies 23 meV per atom above another structure of this formula, a measured one (COD 1509321) in space group Pbca.", "In r²SCAN, a gap as narrow as this crystal's is often half the real one, or less."]}, "run_times": {"this_property": ["r²SCAN+SOC single point with band energies (12 atoms, 5×5×5 k-mesh, with a search for the band edges over many further k-points): 10 s on 16 vCPUs (Intel Xeon)."]}}